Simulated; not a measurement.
{"formula": "LiI", "space_group": "Fm-3m", "property": "the optical frequencies, with the atoms that move in each", "method": {"name": "lattice dynamics at Γ, starting from the crystal as relaxed in r²SCAN+rVV10", "program": "our DFT code", "run_in": "r²SCAN+rVV10", "as_run": ["Our DFT code calculated the vibrations at Γ from displacements in r²SCAN+rVV10, for the relaxed crystal."], "in_general": "The harmonic frequencies at the zone centre of the primitive cell are calculated in the ground state's own method and magnetic order, for a metal or an insulator. They leave out the longitudinal shift, anharmonicity and the rest of the zone, so they can't show that a crystal is stable. Against 15 or more crystals' measurements, r²SCAN's and HSE06's highest frequency was typically 2 or 3% off, more if soft. Our DFT code gives the force constants, or VASP the forces on displaced atoms, from which our own scripts take them. The scripts impose the crystal's symmetry and the acoustic sum rule, and find the modes."}, "notes": ["Our DFT code calculated the vibrations at Γ from displacements in r²SCAN+rVV10, for the relaxed crystal."], "values": {"lowest_optical_vibration_at_Γ_in_cm⁻¹": 145, "highest_vibration_at_Γ_without_the_longitudinal_shift_in_cm⁻¹": 145}, "structure": {"cell": {"a": 5.964}, "sites": [["Li", "4a", 0, 0, 0], ["I", "4b", 0.5, 0.5, 0.5]], "relaxed_in": "r²SCAN+rVV10", "starting_structure": "a measured one from the Crystallography Open Database"}, "notes_on_the_results": {"notes": ["Optical vibrations at Γ in cm⁻¹: 145 (×3). Its kinetic energy is 95% Li. In a polar crystal these are the transverse frequencies.", "Each element's frequency in cm⁻¹, if one of its atoms moved in every primitive cell, all in step, with the other atoms held, as a root mean square over sites and directions: Li 141 and I 33. The root mean square of all the frequencies at Γ, with the three acoustic ones as zero, is 103 cm⁻¹."]}, "run_times": {"this_calculation": ["Our DFT code, r²SCAN+rVV10 finite-difference Γ-point phonons with their ground state (2 atoms, 6×6×6 k-mesh): 32 s on 4 vCPUs (Intel Xeon)."]}}